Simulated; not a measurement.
{"formula": "InGaO3", "space_group": "P6_3/mmc", "property": "a U for most anions' p and metals' d shells, and the gap", "method": {"name": "ACBN0, starting from the crystal as relaxed in r²SCAN", "program": "Octopus 16.4; Quantum ESPRESSO 7.5", "run_in": "PBEsol+U by ACBN0", "as_run": ["Octopus calculated a U, less its J, for each shell below, from its own orbitals and occupations by ACBN0, self-consistently in PBEsol, without spin or spin–orbit coupling and with no atom moved."], "by_quantity": ["band gap: PBEsol with ACBN0's U's"], "in_general": "ACBN0 gives most anions' p shells and most metals' filled or filling d shells a U, from their Hartree–Fock energy, self-consistently in PBEsol without spin–orbit coupling. Its orbitals aren't orthogonalised, which can change gaps by 1 eV. A magnet starts from its ground state's order, and its orbitals' states aren't searched. On 67 crystals, four magnetic, our tests missed measured gaps by 0.5 eV on average, and by up to 2.4. Octopus calculates the U's and the bands, and Quantum ESPRESSO checks the gap with the same U's. Our own scripts read the gaps from them."}, "notes": ["Octopus calculated a U, less its J, for each shell below, from its own orbitals and occupations by ACBN0, self-consistently in PBEsol, without spin or spin–orbit coupling and with no atom moved.", "The band edges were sought on the k-mesh, and at the ground state's own edges and nearest valleys."], "structure": {"cell": {"a": 3.321, "c": 12.045}, "sites": [["In", "2a", 0, 0, 0], ["Ga", "2c", "1/3", "2/3", 0.25], ["O", "2b", 0, 0, 0.25], ["O", "4f", "1/3", "2/3", 0.0875]], "relaxed_in": "r²SCAN", "starting_structure": "a measured one from the Crystallography Open Database"}, "values": {"band_gap_by_ACBN0_in_eV": 4.51, "mean_U_of_the_most_electronegative_anion's_p_shell_by_ACBN0_in_eV": 8.9}, "notes_on_the_results": {"notes": ["Hubbard U: Ga 3d 18.59, In 4d 13.96, O1 2p 9.00 and O2 2p 8.81 eV. No other shell gets one. A state counts towards a U by its share on that shell, so the U is smaller, often by half, where the shell's band mixes with another.", "Band gap: those U's give 4.51 eV (Quantum ESPRESSO, which checks it, gives 4.52 eV). It is indirect, and the least direct one is 4.76 eV. In plain PBEsol, on the same structure, the gap is 1.57 eV."]}, "run_times": {"this_calculation": ["Octopus, PBEsol ACBN0 self-consistent DFT+U ground state with a second run without U (10 atoms, 32 k-points, 20×20×72 real-space grid): 9.7 min on 16 vCPUs (Intel Xeon)."]}}